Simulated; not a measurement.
{"formula": "La6Mg5In", "space_group": "Cmmm", "property": "electric field gradients and quadrupole couplings", "method": {"name": "r²SCAN", "program": "dft", "known_error": "In our tests on 74 crystals, 83 quadrupole couplings of various elements lay typically 10% from the measured ones, and within 25% four times in five, though small ones can be far off."}, "notes": ["The gradients are for atoms at rest. Vzz is the tensor's principal value of largest size. A coupling is the size of eQVzz/h, for the isotope's tabulated quadrupole moment Q (Stone, IAEA, INDC(NDS)-0833, 2021). A site's number counts its element's sites in the structure's order.", "Spin–orbit coupling is left out, which can move the gradients at and beside In. In our tests it moved some heavy elements' by next to nothing, and Bi's in Bi₂Se₃ by over half."], "caution": "Some of these results are doubtful; see the notes after them.", "values": {"sites": {"La1": {"Vzz_1e21_V_per_m2": 1.91, "asymmetry": 0.98, "isotope": "139La", "quadrupole_coupling_size_MHz": 9.5, "highest_NQR_line_MHz": 1.83}, "La2": {"Vzz_1e21_V_per_m2": -2.84, "asymmetry": 0.23, "isotope": "139La", "quadrupole_coupling_size_MHz": 14.1, "highest_NQR_line_MHz": 3.01}, "Mg1": {"Vzz_1e21_V_per_m2": 0.66, "asymmetry": 0.16, "isotope": "25Mg", "quadrupole_coupling_size_MHz": 3.16, "highest_NQR_line_MHz": 0.944}, "Mg2": {"Vzz_1e21_V_per_m2": 0.09, "asymmetry": 0.74, "isotope": "25Mg", "quadrupole_coupling_size_MHz": 0.441, "highest_NQR_line_MHz": 0.122}, "Mg3": {"Vzz_1e21_V_per_m2": -0.29, "asymmetry": 0.02, "isotope": "25Mg", "quadrupole_coupling_size_MHz": 1.42, "highest_NQR_line_MHz": 0.425}, "In": {"Vzz_1e21_V_per_m2": -1.49, "asymmetry": 0.05, "Vzz_axis": "along c", "isotope": "115In", "quadrupole_coupling_size_MHz": 27.8, "highest_NQR_line_MHz": 4.63}}}, "structure": {"cell": {"a": 5.618, "b": 16.865, "c": 7.943}, "sites": [["La", "4k", 0, 0, 0.2535], ["La", "8n", 0, 0.3344, 0.2505], ["Mg", "2b", 0.5, 0, 0], ["Mg", "4i", 0, 0.1668, 0], ["Mg", "4j", 0, 0.1705, 0.5], ["In", "2c", 0.5, 0, 0.5]], "relaxed_in": "r²SCAN", "starting_structure": "a calculated one from the Alexandria database"}, "ground_state": {"method": "r²SCAN", "program": "dft", "energy_above_hull_meV_per_atom": 10, "magnetic_order": "none"}, "notes_on_the_results": {"notes": ["At In, a coarser mesh of k-points changes the gradient by 5%.", "By Löwdin's projections, In's p orbital along the axis of Vzz holds 0.86 electrons, and the two across it 0.84 each on average. These counts move charge from anions to cations, so they compare only between sites with like neighbours, and to about 0.03 electron. In our tests an imbalance of under 0.2 electron followed the gradient poorly.", "At La1, La2, Mg1, Mg2 and Mg3, a coarser mesh of k-points may change the gradient by up to a quarter, or by 0.04 × 10²¹ V/m² where it is small.", "Where the asymmetry is near 1, Vzz's sign and axis say little."]}, "run_times": {"this_property": ["r²SCAN single point with electric field gradients, 2 runs (12 atoms): 9 s (300 k-points) and 18 s (480 k-points) on 16 vCPUs (AMD EPYC).", "r²SCAN single point (12 atoms, 300 k-points): 18 s on 16 vCPUs (AMD EPYC).", "Together these used 12 vCPU-minutes."]}}